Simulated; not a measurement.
{"formula": "La12YIn3", "space_group": "P4/mmm", "property": "Bader charges", "method": {"name": "r²SCAN, with Bader's analysis of the density", "program": "our DFT code", "known_error": "In our tests on over 100 crystals, our DFT code's and VASP's mean charges of an element differed by 0.01 e in the median, and by about 0.3 e at most, in perchlorates, where our DFT code's match a calculation with all the electrons."}, "notes": ["Sites are numbered by element in the order of the structure's list, and are given only where an element's atoms differ by 0.05 e or more.", "A Bader charge is not an oxidation state: in a salt it's usually smaller, and in an alloy it also counts how the atoms share the space.", "Our own script averages the atoms' charges, and gives any maximum of the density on a bond between two like atoms of a non-metal or metalloid to those atoms.", "The remaining notes are on the crystal's structure and ground state.", "r²SCAN can give a metal moments that are too large, or that the real one lacks, and can choose the wrong order."], "caution": "Some of these results are doubtful; see the notes after them.", "structure": {"cell": {"a": 5.127, "c": 20.628}, "sites": [["La", "1a", 0, 0, 0], ["La", "1b", 0, 0, 0.5], ["La", "2g", 0, 0, 0.2548], ["La", "4i", 0, 0.5, 0.132], ["La", "4i", 0, 0.5, 0.3775], ["Y", "1c", 0.5, 0.5, 0], ["In", "1d", 0.5, 0.5, 0.5], ["In", "2h", 0.5, 0.5, 0.2563]], "relaxed_in": "r²SCAN", "starting_structure": "a calculated one from the Alexandria database"}, "values": {"mean_charges_e": null}, "ground_state": {"method": "r²SCAN", "program": "our DFT code", "energy_above_hull_meV_per_atom": 18, "magnetic_order": "ferrimagnetic"}, "notes_on_the_results": {"notes": ["A run for this analysis departs from the ground state's: a moment differs by 0.27 μB. So one of the two isn't converged, or they are in different states. For that reason its figures, which follow, don't count as the crystal's values.", "Bader charges, in e, as each element's mean: La +0.42, Y +0.06 and In −1.70.", "Where an element's atoms differ, their charges by site are: La1 −0.02, La2 +0.57, La3 +0.51, La4 +0.28, La5 +0.59, In1 −1.75 and In2 −1.68.", "The atoms' regions have mean volumes, in Å³, of: La 32.1, Y 33.3 and In 41.4."]}, "run_times": {"this_property": ["Our DFT code, r²SCAN single point with Bader charges, 2 runs (32 atoms, 243 k-points, spin-polarised): 22 to 26 min each on 16 vCPUs (AMD EPYC)."]}}